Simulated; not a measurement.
{"formula": "ZrAgAl2", "space_group": "P4/mmm", "property": "optical response and colour of a metal", "method": {"name": "r²SCAN", "program": "dft", "known_error": "In our tests on 21 metals, its reflectance near 633 nm missed the measured one by 4 percentage points in the median, but by 19 to 28 in copper, TiN and AuAl₂, and in an earlier test by 38 in VN."}, "notes": ["The spectrum is that of independent particles, without local fields or spin–orbit coupling. The free electrons' damping isn't calculated, but taken as 0.1 eV. The transitions between bands are smeared by 0.1 eV, and their lifetimes, which would smooth peaks and dips, are left out.", "A reflectance is a flat surface's at normal incidence, and the colour is that of its mirror reflection in daylight. They and ε are means over polarisations. The film is free-standing and has that mean ε, and the sunlight is AM1.5G. The sphere is far smaller than the wavelength, and a value for a range is a mean over photon energy. The dip is the lowest clear local minimum from 390 to 750 nm, and its place is only rough.", "r²SCAN puts the filled d bands of Ag too high, so any transitions from them begin too low, in a true metal by some tenths of an eV.", "The lowest plasmon is taken as the first energy at which ε₁ rises through zero with an ε₂ under 2, or under 5 if that zero is sharp. The strongest peak of energy loss can lie far higher. Over 8 eV ε₁ often grazes zero, so the plasmon can be many eV wide, and another zero could have counted. Its energy hasn't been tested against measurement."], "values": {"unscreened_plasma_energy_of_free_electrons_eV": 4.85, "least_unscreened_plasma_energy_over_polarisations_eV": 4.45, "polarisation_of_plasmon_and_onset": "along c", "lowest_plasmon_eV": 15.2, "interband_onset_eV": null, "reflectance_percent": {"450 nm": 49, "550 nm": 44, "633 nm": 43, "650 nm": 44}, "permittivity_at_633_nm": {"ε1": 4.5, "ε2": 14}, "dip_in_reflectance": {"wavelength_nm": 600, "reflectance_percent": 42}, "interband_ε2": {"0.5 eV": 25, "0.75 eV": 22, "1 eV": 21, "1.25 eV": 19, "1.5 eV": 15, "2 eV": 13, "3 eV": 15, "5 eV": 11}, "colour_CIELAB": {"L*": 73, "a*": -1, "b*": -5, "C*": 5}, "sunlight_absorbed_by_an_opaque_piece_percent": 47, "daylight_through_a_10_nm_film_percent": 29, "width_of_hyperbolic_range_eV": 0.0, "absorption_of_a_small_sphere_in_water_um2_per_um3": {"400 to 700 nm": 14, "700 to 1350 nm": 7.7}, "mean_interband_ε2_from_800_to_2500_nm": 21}, "structure": {"cell": {"a": 4.211, "c": 3.981}, "sites": [["Zr", "1a", 0, 0, 0], ["Ag", "1c", 0.5, 0.5, 0], ["Al", "2e", 0, 0.5, 0.5]], "relaxed_in": "r²SCAN", "starting_structure": "a calculated one, made by putting other elements into a structure from the Materials Project or the Crystallography Open Database and relaxing it with the learned potential PET-OMat"}, "ground_state": {"method": "r²SCAN", "program": "dft", "energy_above_hull_meV_per_atom": 68, "magnetic_order": "none"}, "notes_on_the_results": {"notes": ["The free electrons' plasma energy is 4.85 eV (4.4 across c and 5.6 along c). The plasmon is given for light polarised along c, where the crystal conducts best. That polarisation's ε₁ first rises through zero at 1.69 eV, but with an ε₂ of 14 that is too damped to count as a plasmon. The lowest zero that is sharp, or has little loss, is the plasmon at 15.20 eV.", "Up to 8 eV, the mean ε₂ of the transitions between bands has a local peak of 18 at 2.5 eV. For light polarised along c, the ε₂ of the transitions between bands is already over 1 at 0.3 eV, the lowest energy that is looked at, so no onset is given. A clear window, in which it stays under 1 just above the plasmon, is looked for only where the plasmon lies under 5 eV.", "The absorption of a small sphere of it in water has no strong, clear peak between 0.5 and 5 eV, but rises to 44 μm² per μm³ by 5 eV. The sphere's plasmon needs ε₁ near −3.5 and a small ε₂.", "From 3.11 eV to 4.57 eV, ε₁ is negative for one polarisation and positive for another, and that is the widest of several such stretches. But to count as hyperbolic it has to be larger in size than ε₂ in both, and no such range is 0.05 eV wide. Within that stretch it comes nearest at 3.68 eV, where ε is −1.5 + 12i across c and 5.8 + 9.0i along c."]}, "run_times": {"this_property": ["r²SCAN single point with independent-particle optics (4 atoms, 800 k-points, 200-point k-mesh for the optics, 47 bands, k·p interpolation between the k-points): 19 s on 4 vCPUs (AMD EPYC)."]}}